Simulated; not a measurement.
{"material": "amorphous SiO₂/largely crystalline HfO₂ with an oxide layer of Bi, at 10.9×10¹⁴ cations/cm²", "family": "thinner and thicker dipole layers between amorphous silica and largely crystalline hafnia", "design": {"dopant": "Bi", "codopant": null, "share": 50, "cations": 12}, "added_cations_1e14_per_cm2": {"Bi": 10.88}, "method": "Learned potentials made this structure. NEP89 quenched the two films, and PET-MAD relaxed them, and then, with every mass set to 25 u, melted the middle of the stack at 5000 K, held it at 3200 K for 4.5 ps, cooled it to 1400 K in 9 ps and then to 100 K, and relaxed it. r²SCAN at 500 eV (PAW, Γ point, dipole correction) then relaxed it for up to 12 steps, towards 0.12 eV/Å. Atoms tagged 0 stayed where the potentials put them, and those tagged 2 moved as one body. The undoped stacks' and crystalline oxides' values were calculated beforehand in the DFT code, with the same PAW files. A threshold shift is the vacuum step of a blank, which is the same stack with a layer of HfO₂, less this stack's. The blank's layer has as many cations as this one. What HSE06 adds to the blank is taken from a blank with eight. No cell was tested for whether bonds still join the silica to the hafnia.", "check_against_measurements": "At this dose the method failed its check. With La, Al and Y, mean shifts from the blank were 0.37 V off, where predicting no shift gives 0.29, though the three came out in the measured order. From the stack with no layer, which wasn't the check's zero, they were 0.20 V off. The measured values were interpolated or scaled from other doses, and the other elements and quantities are unchecked at this one. No measured shift was compared for Bi.", "limits": "There is no silicon channel, gate metal or fixed charge, and the layer was put at the interface by hand. The potentials have no explicit long-range electrostatics. PET-MAD's energies favour large dipoles more than r²SCAN's do, so it probably exaggerates differences between layers. The slab's free faces can set its gap. The melt's height is fixed by an assumed volume for each oxide, which the added thickness mostly repeats.", "note": "This is one small glass. Its step scatters from glass to glass by 0.6 to 1.2 V, depending on the layer, so only the mean of many is a prediction. A state's shares are as the DFT code divides it among the atoms, and another division would give other shares.", "zero_of_the_shifts": "The blank only adds HfO₂ to HfO₂, which should shift nothing, yet its vacuum step lies 0.41 ± 0.05 V from that of the stack with no layer, for an unknown cause. So the zero of these shifts is unsure by about that much, and those from the blank were mostly more negative than the measured ones.", "threshold_shift_of_all_cells_V": {"mean": -0.987, "standard_error": 0.062, "cells": 127, "mean_from_the_stack_with_no_layer": -0.577}, "r2SCAN": {"vacuum_step_hafnia_less_silica_eV": -1.034, "slab_gap_eV": 3.464, "highest_filled_state_shares": {"O": 0.79, "Si": 0.02, "Hf": 0.0, "Bi": 0.19}, "lowest_empty_state_shares": {"O": 0.44, "Si": 0.01, "Hf": 0.05, "Bi": 0.5}, "threshold_shift_V": -0.821, "largest_force_left_eV_per_angstrom": 0.389, "dopants": {"Bi": {"effective_coordination_number": 3.52, "oxygen_bond_angstrom": 2.187, "share_of_its_oxygens_on_Si": 0.54, "share_of_its_oxygens_on_Hf": 0.43}}, "Si_O_Si_bridges": 37, "oxygens_on_one_Si": 22, "O_O_bonds": 0}, "structure_from_the_learned_potentials": {"cell_angstrom": [10.5, 10.5, 31.0], "elements": "O O Si O O Si O Si Si O O O Si O O O O O O O O O O Si O O O O O Si Si O Si Si O O O O Si O O O O Si Si O Si Si Si O O Si Si O Si O O O Si O O O Si O Si O O Si O O O Si O O Hf O O O Hf O Hf O O O O O O Hf O O Hf O O O O O Hf O Hf O Hf O Hf O Hf Hf O Hf Hf Hf O Hf O O Hf O O Hf O Hf O Hf O O O O O O O O Hf Hf O Hf O O O O Hf O Hf O O O Bi O O O Bi O Bi Bi Bi Bi O Bi O O Bi O O Bi O O Bi O Bi O O O O Bi O O", "tags": "101110010000011110111100011001100101111000100010100000101101001000011010121221211211122112111121122211222212222121212122112212211112111222211212111111111111111111111111111111", "positions_angstrom": [[6.684, 7.371, 11.202], [4.267, 9.809, 8.642], [6.701, 1.043, 16.362], [7.086, 3.871, 14.697], [6.944, 2.325, 17.376], [1.011, 0.326, 6.595], [6.202, 9.382, 6.722], [7.655, 0.029, 11.778], [4.406, 6.244, 7.064], [1.91, 1.123, 5.493], [3.037, 5.492, 7.454], [6.726, 3.792, 5.034], [10.164, 8.204, 6.482], [1.154, 6.71, 9.853], [0.35, 2.154, 10.524], [6.182, 0.378, 11.231], [9.012, 3.935, 11.186], [7.624, 4.59, 7.452], [2.199, 9.16, 10.208], [5.478, 7.309, 17.561], [2.845, 0.764, 15.73], [2.726, 1.222, 9.847], [8.337, 10.475, 7.712], [10.288, 6.881, 9.024], [7.386, 8.302, 8.761], [1.927, 3.793, 9.199], [8.388, 9.378, 10.882], [5.408, 3.419, 7.316], [9.9, 5.67, 8.018], [2.299, 7.591, 10.617], [5.719, 3.071, 14.37], [10.489, 1.35, 7.3], [3.357, 1.663, 6.02], [1.9, 2.602, 10.34], [8.288, 2.269, 6.38], [2.722, 3.093, 11.627], [4.429, 3.858, 14.946], [1.976, 7.419, 12.197], [7.839, 8.002, 10.267], [9.252, 4.658, 5.53], [2.946, 2.609, 7.301], [0.332, 9.541, 5.869], [1.811, 3.105, 16.624], [2.288, 4.052, 7.63], [7.985, 3.82, 6.062], [8.599, 2.178, 9.016], [9.241, 2.469, 10.558], [4.647, 9.438, 7.101], [2.771, 10.249, 9.164], [0.233, 6.815, 5.847], [1.908, 10.267, 7.819], [6.268, 4.406, 8.305], [8.918, 1.454, 7.619], [4.84, 5.424, 5.698], [1.568, 1.485, 16.478], [10.433, 8.205, 8.096], [3.74, 7.025, 10.206], [6.248, 3.891, 9.819], [7.622, 9.087, 7.376], [9.115, 6.979, 10.148], [4.16, 0.255, 6.248], [5.475, 5.844, 8.272], [8.501, 2.753, 17.823], [4.175, 7.852, 6.854], [10.364, 5.351, 6.486], [8.543, 8.26, 6.323], [1.026, 4.237, 6.628], [2.852, 7.072, 13.566], [0.524, 2.533, 20.237], [4.233, 2.712, 5.104], [8.205, 0.689, 15.902], [5.255, 3.833, 5.719], [8.793, 6.851, 13.409], [6.685, 0.78, 25.906], [6.755, 2.735, 21.82], [6.688, 4.279, 25.916], [1.434, 0.778, 25.906], [8.475, 7.502, 18.726], [2.73, 9.52, 25.537], [7.893, 4.581, 21.572], [6.46, 6.002, 21.789], [9.455, 2.528, 24.146], [5.953, 0.775, 22.09], [0.346, 4.646, 18.706], [2.632, 7.822, 21.493], [9.127, 7.78, 25.958], [6.733, 6.026, 23.954], [1.38, 6.171, 21.771], [2.406, 5.334, 20.359], [6.73, 9.529, 23.948], [9.594, 4.109, 20.502], [7.794, 8.401, 15.92], [6.054, 9.08, 19.735], [2.874, 0.606, 21.705], [6.734, 2.536, 23.952], [0.309, 1.188, 15.473], [6.863, 8.546, 17.874], [1.482, 6.024, 23.954], [2.732, 2.523, 25.54], [6.686, 7.781, 25.907], [6.629, 9.315, 21.617], [5.473, 4.255, 22.389], [7.982, 9.526, 25.532], [4.202, 9.522, 24.146], [0.068, 0.777, 24.432], [7.982, 2.526, 25.536], [5.909, 2.744, 19.994], [7.982, 6.026, 25.539], [2.731, 6.021, 25.541], [0.067, 7.776, 24.433], [3.875, 7.774, 25.964], [2.299, 3.941, 18.791], [3.88, 4.272, 25.966], [5.586, 2.872, 12.764], [5.316, 7.774, 24.436], [0.194, 7.97, 22.285], [4.204, 6.024, 24.153], [9.719, 0.883, 20.351], [1.434, 7.773, 25.909], [0.071, 4.277, 24.436], [10.067, 6.042, 20.817], [1.731, 9.506, 21.906], [9.127, 0.774, 25.957], [9.454, 9.528, 24.141], [3.039, 8.869, 17.574], [3.875, 0.768, 25.959], [1.484, 2.533, 23.953], [2.605, 8.287, 14.598], [7.843, 7.519, 21.542], [0.331, 0.78, 22.274], [1.226, 9.306, 18.163], [5.321, 4.276, 24.44], [9.089, 1.432, 18.56], [1.719, 2.33, 21.86], [0.561, 4.182, 22.27], [4.207, 2.526, 24.153], [1.48, 9.524, 23.95], [9.13, 4.275, 25.96], [5.316, 0.774, 24.434], [5.45, 7.783, 22.325], [9.496, 7.98, 20.505], [1.438, 4.276, 25.914], [5.57, 5.794, 19.99], [9.455, 6.026, 24.15], [3.924, 9.487, 15.75], [3.073, 2.858, 20.454], [7.633, 9.886, 13.291], [4.03, 2.764, 18.123], [5.109, 2.183, 10.885], [2.205, 5.705, 14.152], [8.978, 2.784, 14.56], [5.12, 5.941, 11.299], [4.363, 1.337, 19.669], [3.988, 7.063, 19.225], [0.561, 9.692, 20.146], [10.0, 6.278, 17.605], [10.354, 4.294, 14.02], [1.409, 0.818, 17.964], [10.063, 5.52, 12.352], [8.503, 9.841, 20.84], [8.292, 3.969, 18.894], [2.402, 3.637, 14.35], [5.797, 1.565, 15.116], [9.248, 3.391, 16.553], [7.071, 7.836, 13.963], [6.013, 10.334, 17.179], [5.612, 4.248, 18.234], [8.595, 1.367, 11.61], [3.542, 5.309, 18.034], [0.625, 7.483, 18.938], [4.415, 6.889, 13.113], [9.611, 9.82, 15.089], [10.449, 8.929, 16.782], [8.629, 2.252, 21.267]]}, "structure_after_r2SCAN": {"cell_angstrom": [10.5, 10.5, 31.0], "elements": "O O Si O O Si O Si Si O O O Si O O O O O O O O O O Si O O O O O Si Si O Si Si O O O O Si O O O O Si Si O Si Si Si O O Si Si O Si O O O Si O O O Si O Si O O Si O O O Si O O Hf O O O Hf O Hf O O O O O O Hf O O Hf O O O O O Hf O Hf O Hf O Hf O Hf Hf O Hf Hf Hf O Hf O O Hf O O Hf O Hf O Hf O O O O O O O O Hf Hf O Hf O O O O Hf O Hf O O O Bi O O O Bi O Bi Bi Bi Bi O Bi O O Bi O O Bi O O Bi O Bi O O O O Bi O O", "tags": "101110010000011110111100011001100101111000100010100000101101001000011010121221211211122112111121122211222212222121212122112212211112111222211212111111111111111111111111111111", "positions_angstrom": [[6.797, 7.483, 11.262], [4.267, 9.809, 8.642], [7.307, 1.234, 15.838], [7.738, 4.092, 14.085], [7.497, 2.524, 16.85], [1.011, 0.326, 6.595], [6.202, 9.382, 6.722], [7.686, 0.091, 11.792], [4.406, 6.244, 7.064], [1.91, 1.123, 5.493], [3.037, 5.492, 7.454], [6.726, 3.792, 5.034], [10.164, 8.204, 6.482], [1.184, 6.722, 9.82], [0.405, 2.096, 10.508], [6.172, 0.499, 11.482], [9.157, 3.956, 11.12], [7.624, 4.59, 7.452], [2.188, 9.179, 10.227], [6.072, 7.529, 16.994], [3.467, 1.258, 15.176], [2.774, 1.227, 9.804], [8.337, 10.475, 7.712], [10.288, 6.881, 9.024], [7.386, 8.302, 8.761], [1.884, 3.797, 9.177], [8.384, 9.54, 10.753], [5.408, 3.419, 7.316], [9.9, 5.67, 8.018], [2.346, 7.6, 10.576], [6.283, 3.406, 14.113], [10.489, 1.35, 7.3], [3.357, 1.663, 6.02], [1.94, 2.587, 10.296], [8.288, 2.269, 6.38], [2.867, 3.114, 11.497], [5.26, 4.202, 15.116], [2.056, 7.294, 12.166], [7.892, 8.102, 10.259], [9.252, 4.658, 5.53], [2.946, 2.609, 7.301], [0.332, 9.541, 5.869], [2.275, 3.422, 16.136], [2.288, 4.052, 7.63], [7.985, 3.82, 6.062], [8.599, 2.178, 9.016], [9.302, 2.472, 10.529], [4.647, 9.438, 7.101], [2.776, 10.247, 9.161], [0.233, 6.815, 5.847], [1.908, 10.267, 7.819], [6.268, 4.406, 8.305], [8.918, 1.454, 7.619], [4.84, 5.424, 5.698], [2.108, 1.774, 15.93], [10.433, 8.205, 8.096], [3.789, 7.105, 10.124], [6.265, 3.905, 9.817], [7.622, 9.087, 7.376], [9.15, 7.055, 10.154], [4.16, 0.255, 6.248], [5.475, 5.844, 8.272], [9.03, 2.981, 17.359], [4.175, 7.852, 6.854], [10.364, 5.351, 6.486], [8.543, 8.26, 6.323], [1.026, 4.237, 6.628], [3.031, 7.408, 13.534], [1.166, 2.846, 19.675], [4.233, 2.712, 5.104], [8.811, 0.897, 15.371], [5.255, 3.833, 5.719], [9.294, 7.002, 13.273], [7.321, 1.085, 25.376], [7.356, 3.052, 21.263], [7.324, 4.584, 25.386], [2.07, 1.083, 25.376], [9.115, 7.77, 18.236], [3.366, 9.825, 25.007], [8.471, 4.894, 21.012], [7.024, 6.305, 21.22], [10.091, 2.832, 23.617], [6.546, 1.067, 21.594], [0.905, 4.963, 18.204], [3.251, 8.102, 20.982], [9.763, 8.084, 25.428], [7.369, 6.331, 23.424], [1.977, 6.47, 21.253], [3.012, 5.636, 19.831], [7.366, 9.834, 23.419], [10.164, 4.418, 19.966], [8.507, 8.554, 15.595], [6.667, 9.392, 19.236], [3.488, 0.899, 21.187], [7.37, 2.841, 23.422], [0.875, 1.39, 14.941], [7.425, 8.757, 17.448], [2.118, 6.329, 23.424], [3.368, 2.828, 25.01], [7.322, 8.086, 25.377], [7.249, 9.624, 21.124], [6.076, 4.561, 21.856], [8.618, 9.831, 25.002], [4.838, 9.827, 23.617], [0.704, 1.082, 23.902], [8.618, 2.83, 25.006], [6.52, 2.947, 19.476], [8.618, 6.331, 25.009], [3.367, 6.326, 25.012], [0.703, 8.081, 23.903], [4.511, 8.078, 25.434], [2.801, 4.166, 18.378], [4.516, 4.577, 25.436], [5.501, 3.406, 12.68], [5.952, 8.079, 23.906], [0.821, 8.277, 21.758], [4.84, 6.329, 23.623], [10.328, 1.179, 19.857], [2.07, 8.078, 25.379], [0.707, 4.582, 23.907], [10.67, 6.346, 20.317], [2.36, 9.795, 21.375], [9.763, 1.079, 25.428], [10.09, 9.833, 23.611], [3.68, 9.314, 16.987], [4.511, 1.073, 25.43], [2.12, 2.838, 23.423], [2.874, 8.909, 14.098], [8.447, 7.82, 21.018], [0.954, 1.082, 21.746], [1.876, 9.609, 17.656], [5.957, 4.581, 23.91], [9.63, 1.65, 18.07], [2.32, 2.63, 21.354], [1.191, 4.48, 21.738], [4.843, 2.831, 23.623], [2.116, 9.83, 23.42], [9.766, 4.58, 25.43], [5.952, 1.079, 23.904], [6.066, 8.098, 21.803], [10.092, 8.275, 20.009], [2.074, 4.581, 25.385], [6.117, 6.153, 19.455], [10.091, 6.332, 23.62], [4.452, 9.937, 15.126], [3.702, 3.169, 20.011], [7.814, 9.812, 13.22], [4.492, 2.974, 17.629], [5.095, 2.308, 10.943], [2.56, 6.31, 14.647], [9.698, 2.895, 14.14], [5.214, 6.061, 11.235], [4.977, 1.6, 19.228], [4.514, 7.274, 18.693], [1.191, 10.014, 19.621], [10.675, 6.646, 17.058], [11.162, 4.431, 13.689], [1.975, 1.127, 17.41], [10.363, 5.59, 12.103], [9.131, 10.145, 20.364], [8.867, 4.194, 18.41], [3.002, 4.26, 14.291], [6.404, 1.824, 14.615], [9.809, 3.589, 16.093], [7.488, 7.746, 13.909], [6.609, 10.499, 16.59], [5.962, 4.492, 17.334], [8.628, 1.428, 11.619], [4.013, 5.536, 17.468], [1.308, 7.782, 18.43], [4.538, 7.019, 13.021], [10.115, 9.894, 14.595], [11.099, 9.19, 16.286], [9.268, 2.564, 20.778]]}, "run_times": ["melt and quench of 2 cells with the learned potential PET-MAD, 64 runs (174 atoms): 2,103 to 5,799 s each on 4 vCPUs (AMD EPYC, Intel Xeon).", "r²SCAN relaxation, 127 runs (174 atoms): 125 to 728 s each on 16 vCPUs (AMD EPYC, Intel Xeon).", "HSE06 single point, 4 runs (174 atoms): 515 to 901 s each on 16 vCPUs (AMD EPYC)."]}